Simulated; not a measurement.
{"formula": "C6H10Cu4I4N8S2", "space_group": "P-1", "property": "effective masses", "method": {"name": "r²SCAN+rVV10 without spin–orbit coupling or phonons, as the bare bands' conductivity masses, averaged over each edge's carriers at 300 K", "program": "The DFT code and BoltzTraP2 26.3.1"}, "notes": ["A carrier's mass is the harmonic mean over directions.", "The distance to the next band is the least at one k-point, among the states within 0.1 eV of the edge.", "A density-of-states mass gives the effective density of states at 300 K, and can lie under the conductivity mass where a band isn't parabolic.", "Spin–orbit coupling on its heavy atoms can change the masses markedly.", "Values are capped at 50 mₑ. A heavier mass is only rough, and the interpolation's noise can make it far too light.", "Coordinates of k are in the reciprocal axes of the conventional cell.", "The remaining notes are on the crystal's structure and ground state.", "r²SCAN binds monovalent Cu in halides too weakly against divalent Cu and the metal, by 0.3 to 0.5 eV for each Cu atom in our tests against measurement. So it makes the real CuCl, CuBr and CuI unstable, and halides with less Cu too stable.", "r²SCAN+rVV10 puts Cu's and Ag's filled d levels too high, so such a compound's gap is typically 0.6 to 1.1 eV too narrow, and can close."], "caution": "Some of these results are doubtful; see the notes after them.", "values": {"electron_mass_mₑ": 13, "electron_masses_by_direction_mₑ": {"at 16° from b": 6.6, "at 16° from c": 18, "at 15° from the normal to the bc plane": 36}, "electron_mass_within_layers_mₑ": 15, "electron_density_of_states_mass_mₑ": 8.7, "effective_density_of_conduction_states_at_300_K_per_cm3": 6.4e+20, "conduction_bottom_at": "zone-boundary point k = (0.5, 0, −0.5)", "distance_to_the_next_conduction_band_eV": 0.17, "hole_mass_mₑ": 6.3, "hole_masses_by_direction_mₑ": {"at 2° from a": 2.3, "at 10° from the normal to the ac plane": 47, "at 13° from c": "over 50"}, "hole_mass_within_layers_mₑ": 4.3, "hole_density_of_states_mass_mₑ": 7.8, "effective_density_of_valence_states_at_300_K_per_cm3": 5.5e+20, "valence_top_at": "zone-boundary point k = (0, 0, 0.5)", "distance_to_the_next_valence_band_eV": 0.16}, "structure": {"cell": {"a": 7.854, "b": 8.137, "c": 9.02, "alpha": 111.48, "beta": 98.59, "gamma": 107.79}, "sites": [["Cu", "2i", 0.0302, 0.3476, 0.4561], ["Cu", "2i", 0.3758, 0.5871, 0.526], ["C", "2i", 0.0419, 0.9909, 0.076], ["C", "2i", 0.2677, 0.0414, 0.8169], ["C", "2i", 0.4184, 0.6919, 0.0044], ["N", "2i", 0.2149, 0.8605, 0.7051], ["N", "2i", 0.3738, 0.8284, 0.7012], ["N", "2i", 0.456, 0.1147, 0.8769], ["N", "2i", 0.4803, 0.0189, 0.1975], ["H", "2i", 0.1125, 0.129, 0.1857], ["H", "2i", 0.1425, 0.9238, 0.0563], ["H", "2i", 0.2863, 0.6948, 0.9508], ["H", "2i", 0.3935, 0.5997, 0.0681], ["H", "2i", 0.4816, 0.6399, 0.9067], ["S", "2i", 0.1329, 0.1722, 0.8758], ["I", "2i", 0.1046, 0.5512, 0.2808], ["I", "2i", 0.3134, 0.2676, 0.5488]], "relaxed_in": "r²SCAN+rVV10", "starting_structure": "a measured one from the Crystallography Open Database"}, "ground_state": {"method": "r²SCAN+rVV10", "program": "dft", "energy_above_hull_meV_per_atom": 287, "magnetic_order": "none"}, "notes_on_the_results": {"notes": ["Holes, whose edge lies at the zone-boundary point k = (0, 0, 0.5): 2.27 mₑ at 2° from a, 47.0 at 10° from the normal to the ac plane and 71 at 13° from c, with a harmonic mean of 6.30. Within the layers the mass runs from 2.27 mₑ along a to 51 at 22° from [011], with a harmonic mean of 4.35, or 4.34 with the heavier counted as 50. Their density-of-states mass, with all bands and valleys, is 7.83 mₑ. At the edge's own wavevector, the next band lies 0.23 eV lower. Among the states within 0.1 eV of the edge, that vertical distance falls to about 0.16 eV."], "on_the_method": {"known_error": "We have no test on bands as narrow as its electrons' and holes', whose masses depend strongly on the functional, and whose real carriers often hop as small polarons."}}, "run_times": {"this_property": ["r²SCAN+rVV10 single point with band energies, 4 runs (34 atoms, 3×3×3 k-mesh): from 18 s (bands at 61 k-points) to 50 s (bands at 320 k-points) on 16 vCPUs (AMD EPYC), summing to 2.6 min.", "BoltzTraP2, band interpolation and Boltzmann transport (34 atoms, 7 bands, 331 irreducible k-points): 3 s on 4 vCPUs (AMD EPYC).", "Together these used 42 vCPU-minutes."]}}